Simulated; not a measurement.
{"material": "Na(110) on Ga-ended Ti₂GaC(0001) (211 MAX structure)", "family": "metal films on conducting carbides and nitrides", "design": {"metal": "Na(110)", "substrate": "Ti2GaC(0001):Ga"}, "interface": "Na(110) on Ga-ended Ti₂GaC(0001) (211 MAX structure)", "metal_structure": "bcc", "model": "A clean film on a clean face, at 0 K. It is strained to a common cell with at least six of its atoms to a layer, and never to a smaller one or a multiple of that, even where the two lattices match, so it usually meets the face at many different sites. The work of adhesion is the work to part them, or twice the metal's surface energy if that is less. The contact angle follows from it by the Young–Dupré equation.", "method": "r²SCAN+rVV10 with PAW at 450 eV, in the DFT code. The learned potential PET-MAD searched for the face's reconstruction and the film's placing, and DFT relaxed the lowest that it found, with the ceramic's lower half held and the film's outer layers rigid. There is no dipole correction. Each material's crystal and surface energy, and an insulator's band edges, were calculated once beforehand, and aren't among this design's timed runs.", "check_against_measurements": {"summary": "The work of adhesion was compared with published wetting, mostly read at second hand (Samsonov 1980, Xiao 1996, Nicholas 1998, Frage 2002, and others). Nearly all is of liquid drops, whose works were divided by 0.78, the median ratio of the liquids' measured tensions to the calculated surface energies. Only six pairs on these crystals were scored, too few for a verdict. Changes between Ag, Cu, Co and Ni on TiN were 0.89 J/m² off, against 1.68 for predicting none. The one change of substrate was 2.7 J/m² off, against a single doubtful angle for Co on ZrN, so the least change is supported only for a change of metal. On TiN and TiC, Ag, Cu, Co and Sn came out 0.5 to 1.2 J/m² too high. Pairs that reacted in the laboratory or were disputed were left out, though some are allowed here, such as Co on TiC. The angle was not scored, and the height is unchecked. Those six are all on the rock salt structure. Two that were found later, Cu on Mo₂C and Ag on Ti₂SnC, were missed by 0.1 and 0.2 J/m². The second was calculated to wet fully, so its value is just twice silver's surface energy. The other structures are unchecked, as are films of Sb, Bi and compounds.", "properties": {"work of adhesion": {"bar": "missed, with an error in a change of 1.30 J/m² where at most 0.45 was allowed, on 4 independent changes where 8 were needed", "least_change_taken_as_resolved": "1.5 J/m²"}}}, "warnings": ["This face's ending names its highest atoms, or an ionic crystal's highest cation, which needn't make up its whole outer plane."], "work_of_adhesion_J_per_m2": 0.53, "work_to_part_J_per_m2": 1.22, "work_to_part_before_sides_relax_J_per_m2": 1.37, "work_to_part_by_PET_MAD_J_per_m2": 1.13, "given_back_as_sides_relax_J_per_m2": {"film": 0.03, "ceramic": 0.13}, "contact_angle_degrees": 0, "metal_surface_energy_J_per_m2": 0.26, "ceramic_surface_energy_mean_of_both_faces_J_per_m2": 2.48, "first_layer_above_highest_ceramic_atom_angstrom": 2.15, "first_layer_to_nearest_ceramic_atom": {"Na–Ti": {"least_angstrom": 4.46, "mean_angstrom": 4.62, "film_atoms": 6, "film_atoms_near_the_least": 4, "near_means_within_angstrom": 0.35}, "Na–C": {"least_angstrom": 5.52, "mean_angstrom": 5.8, "film_atoms": 6, "film_atoms_near_the_least": 4, "near_means_within_angstrom": 0.35}, "Na–Ga": {"least_angstrom": 2.98, "mean_angstrom": 3.04, "film_atoms": 6, "film_atoms_near_the_least": 6, "near_means_within_angstrom": 0.35}}, "in_the_top_angstrom_of_a_cell_of_the_bare_face": "1 Ga", "area_angstrom2": 73.0, "film_principal_strains": [0.0151, -0.0428], "angle_as_laid_between_film_shortest_in_plane_bond_and_face_shortest_repeat_degrees": 13.9, "k_mesh": [3, 3, 1], "crystals": ["Ti₂GaC is indexed in P63/mmc, with a = 3.061 Å, c = 13.313 Å, as DFT relaxed it. It started from the Materials Project's entry mp-12537, which PET-MAD relaxed first."], "structure_relaxed_by_PET_MAD": {"cell_angstrom": [[-1.531, 7.953, 0.0], [-9.184, 0.0, 0.0], [0.0, 0.0, 33.66]], "elements": ["Ti", "Ti", "Ti", "Ti", "Ti", "Ti", "Ti", "Ti", "Ti", "C", "C", "C", "C", "C", "C", "C", "C", "C", "Ti", "Ti", "Ti", "Ti", "Ti", "Ti", "Ti", "Ti", "Ti", "Ga", "Ga", "Ga", "Ga", "Ga", "Ga", "Ga", "Ga", "Ga", "Ti", "Ti", "Ti", "Ti", "Ti", "Ti", "Ti", "Ti", "Ti", "C", "C", "C", "C", "C", "C", "C", "C", "C", "Ti", "Ti", "Ti", "Ti", "Ti", "Ti", "Ti", "Ti", "Ti", "Ga", "Ga", "Ga", "Ga", "Ga", "Ga", "Ga", "Ga", "Ga", "Na", "Na", "Na", "Na", "Na", "Na", "Na", "Na", "Na", "Na", "Na", "Na", "Na", "Na", "Na", "Na", "Na", "Na", "Na", "Na", "Na", "Na", "Na", "Na"], "positions_angstrom": [[-4.592, 0.883, 5.5], [-6.123, 3.534, 5.5], [-7.654, 6.185, 5.5], [-1.531, 0.883, 5.5], [-3.062, 3.534, 5.5], [-4.592, 6.185, 5.5], [-7.654, 0.883, 5.5], [-9.184, 3.534, 5.5], [-1.531, 6.185, 5.5], [-7.654, 7.953, 6.615], [-7.654, 2.651, 6.615], [-9.185, 5.302, 6.615], [-4.593, 7.953, 6.615], [-4.593, 2.651, 6.615], [-6.124, 5.302, 6.615], [-1.532, 7.953, 6.615], [-1.532, 2.651, 6.615], [-3.062, 5.302, 6.615], [-6.124, 1.767, 7.781], [-7.654, 4.418, 7.781], [-9.185, 7.07, 7.781], [-3.062, 1.767, 7.781], [-4.593, 4.418, 7.781], [-6.124, 7.07, 7.781], [-9.185, 1.767, 7.781], [-1.532, 4.418, 7.781], [-3.062, 7.07, 7.781], [-4.592, 0.884, 9.956], [-6.122, 3.535, 9.956], [-7.653, 6.186, 9.956], [-1.531, 0.884, 9.956], [-3.061, 3.535, 9.956], [-4.592, 6.186, 9.956], [-7.653, 0.884, 9.956], [-9.184, 3.535, 9.956], [-1.531, 6.186, 9.956], [-6.128, 1.77, 12.123], [-7.664, 4.414, 12.151], [-9.185, 7.057, 12.143], [-3.045, 1.781, 12.14], [-4.583, 4.432, 12.14], [-6.126, 7.058, 12.124], [-9.193, 1.772, 12.156], [-1.533, 4.416, 12.168], [-3.052, 7.081, 12.146], [-7.657, 7.931, 13.258], [-7.656, 2.647, 13.284], [-9.184, 5.288, 13.312], [-4.584, 7.968, 13.276], [-4.579, 2.668, 13.242], [-6.127, 5.294, 13.276], [-1.523, 7.965, 13.303], [-1.545, 2.649, 13.314], [-3.061, 5.319, 13.294], [-4.602, 0.89, 14.326], [-6.1, 3.521, 14.412], [-7.644, 6.156, 14.477], [-1.532, 0.883, 14.481], [-3.084, 3.569, 14.48], [-4.614, 6.22, 14.41], [-7.629, 0.875, 14.413], [-9.198, 3.494, 14.468], [-1.526, 6.212, 14.429], [-4.403, 2.231, 16.605], [-7.656, 3.757, 16.696], [-9.021, 7.206, 16.653], [-1.91, 2.557, 16.825], [-5.326, 4.888, 16.665], [-6.438, 7.518, 16.597], [-8.927, 1.362, 16.743], [-0.958, 4.904, 16.82], [-3.134, 6.506, 16.675], [-0.252, 3.104, 19.29], [-3.522, 4.267, 18.923], [-7.212, 5.764, 18.973], [-1.391, 7.063, 19.205], [-4.482, 8.359, 18.776], [-6.42, 1.59, 18.672], [-0.221, 1.05, 22.251], [-3.506, 2.353, 22.112], [-6.815, 3.683, 22.097], [-0.97, 5.046, 22.247], [-4.3, 6.358, 22.066], [-7.63, 7.718, 22.113], [-0.735, 3.037, 25.184], [-4.051, 4.362, 25.184], [-7.368, 5.688, 25.184], [-1.5, 7.013, 25.184], [-4.817, 8.339, 25.184], [-6.602, 1.711, 25.184], [-0.352, 1.048, 28.16], [-3.669, 2.374, 28.16], [-6.985, 3.699, 28.16], [-1.118, 5.025, 28.16], [-4.434, 6.35, 28.16], [-7.75, 7.676, 28.16]]}, "structure_relaxed_by_DFT": {"cell_angstrom": [[-1.531, 7.953, 0.0], [-9.184, 0.0, 0.0], [0.0, 0.0, 33.66]], "elements": ["Ti", "Ti", "Ti", "Ti", "Ti", "Ti", "Ti", "Ti", "Ti", "C", "C", "C", "C", "C", "C", "C", "C", "C", "Ti", "Ti", "Ti", "Ti", "Ti", "Ti", "Ti", "Ti", "Ti", "Ga", "Ga", "Ga", "Ga", "Ga", "Ga", "Ga", "Ga", "Ga", "Ti", "Ti", "Ti", "Ti", "Ti", "Ti", "Ti", "Ti", "Ti", "C", "C", "C", "C", "C", "C", "C", "C", "C", "Ti", "Ti", "Ti", "Ti", "Ti", "Ti", "Ti", "Ti", "Ti", "Ga", "Ga", "Ga", "Ga", "Ga", "Ga", "Ga", "Ga", "Ga", "Na", "Na", "Na", "Na", "Na", "Na", "Na", "Na", "Na", "Na", "Na", "Na", "Na", "Na", "Na", "Na", "Na", "Na", "Na", "Na", "Na", "Na", "Na", "Na"], "positions_angstrom": [[-4.592, 0.883, 5.5], [-6.123, 3.534, 5.5], [-7.654, 6.185, 5.5], [-1.531, 0.883, 5.5], [-3.062, 3.534, 5.5], [-4.592, 6.185, 5.5], [-7.654, 0.883, 5.5], [-9.184, 3.534, 5.5], [-1.531, 6.185, 5.5], [-7.654, 7.953, 6.615], [-7.654, 2.651, 6.615], [-9.185, 5.302, 6.615], [-4.593, 7.953, 6.615], [-4.593, 2.651, 6.615], [-6.124, 5.302, 6.615], [-1.532, 7.953, 6.615], [-1.532, 2.651, 6.615], [-3.062, 5.302, 6.615], [-6.124, 1.767, 7.781], [-7.654, 4.418, 7.781], [-9.185, 7.07, 7.781], [-3.062, 1.767, 7.781], [-4.593, 4.418, 7.781], [-6.124, 7.07, 7.781], [-9.185, 1.767, 7.781], [-1.532, 4.418, 7.781], [-3.062, 7.07, 7.781], [-4.592, 0.884, 9.956], [-6.122, 3.535, 9.956], [-7.653, 6.186, 9.956], [-1.531, 0.884, 9.956], [-3.061, 3.535, 9.956], [-4.592, 6.186, 9.956], [-7.653, 0.884, 9.956], [-9.184, 3.535, 9.956], [-1.531, 6.186, 9.956], [-6.135, 1.768, 12.125], [-7.674, 4.418, 12.152], [-9.192, 7.059, 12.163], [-3.048, 1.783, 12.138], [-4.586, 4.435, 12.137], [-6.13, 7.058, 12.127], [-9.199, 1.771, 12.162], [-1.54, 4.42, 12.178], [-3.054, 7.086, 12.153], [-7.66, 7.934, 13.267], [-7.664, 2.651, 13.272], [-9.189, 5.291, 13.32], [-4.589, 7.971, 13.272], [-4.583, 2.669, 13.228], [-6.134, 5.295, 13.264], [-1.528, 7.972, 13.316], [-1.55, 2.653, 13.314], [-3.062, 5.328, 13.299], [-4.592, 0.894, 14.333], [-6.111, 3.517, 14.39], [-7.641, 6.162, 14.464], [-1.541, 0.892, 14.484], [-3.098, 3.567, 14.461], [-4.617, 6.224, 14.406], [-7.632, 0.892, 14.434], [-9.199, 3.496, 14.468], [-1.526, 6.221, 14.458], [-4.432, 2.251, 16.578], [-7.636, 3.609, 16.684], [-8.96, 7.186, 16.645], [-1.913, 2.625, 16.759], [-5.347, 4.866, 16.585], [-6.355, 7.482, 16.567], [-9.011, 1.247, 16.737], [-0.894, 4.924, 16.82], [-3.154, 6.494, 16.67], [-0.254, 3.077, 19.274], [-3.529, 4.271, 18.926], [-7.233, 5.728, 18.943], [-1.38, 6.998, 19.208], [-4.446, 8.405, 18.777], [-6.417, 1.522, 18.679], [-0.217, 1.051, 22.247], [-3.499, 2.363, 22.094], [-6.814, 3.686, 22.071], [-0.967, 5.041, 22.232], [-4.296, 6.372, 22.034], [-7.624, 7.71, 22.089], [-0.733, 3.033, 25.195], [-4.049, 4.358, 25.195], [-7.366, 5.684, 25.195], [-1.498, 7.009, 25.195], [-4.814, 8.335, 25.195], [-6.6, 1.707, 25.195], [-0.35, 1.044, 28.171], [-3.667, 2.37, 28.171], [-6.983, 3.695, 28.171], [-1.116, 5.021, 28.171], [-4.432, 6.346, 28.171], [-7.748, 7.672, 28.171]]}, "work_of_adhesion_is_capped": "The calculated work to part is larger than the metal's own work of cohesion, so the work of adhesion is the latter. The work to part is the interface's, and a margin of under about 0.1 J/m² doesn't settle which would break first.", "notes_on_the_results": {"warnings": ["The ceramic's top, from which the height is taken, is at its highest Ga, and 0.25 Å above the bare face's. Of the atoms in its outer 1 Å, 4 of 9 Ga have risen by 0.11 to 0.25 Å. The rest have kept their heights within 0.1 Å."]}, "run_times": ["search of a film's placings with PET-MAD (96 atoms): 81 s on 16 vCPUs (AMD EPYC).", "r²SCAN+rVV10 relaxation of a slab, 5 runs (24 to 96 atoms): 18 to 982 s each on 16 vCPUs (AMD EPYC, Intel Xeon)."]}